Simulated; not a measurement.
{"formula": "Rb2MgMnCl6", "space_group": "R-3m", "property": "magnetic ground state among collinear orders", "method": {"name": "r²SCAN+U+rVV10 (U = 1.7 eV on Mn)", "program": "dft", "known_error": "On oxides and halides with a U in our tests, it told rightly whether a magnet has a net moment or is an antiferromagnet in 158 of 184, missed measured ordered moments by 0.3 μB on average, and gave an order to 10 of 11 that really have none. Its competing phases and elements may have used any of our builds. Put on one zero, their energies agreed within 0.13 meV per atom in nine of ten, but about one magnetic run in fifty ended in another state."}, "notes": ["The moments are spins alone, and a site's is that within a sphere whose radius is about 0.4 of its atom's shortest bond.", "A label such as Mn1 counts that element's sites, in the structure's order.", "In our tests on five chlorides and bromides, the gap in r²SCAN with a U was up to 1.5 eV too narrow."], "caution": "Some of these results are doubtful; see the notes after them.", "structure": {"cell": {"a": 7.059, "c": 35.593}, "sites": [["Rb", "6c", 0, 0, 0.1256], ["Rb", "6c", 0, 0, 0.291], ["Mg", "6c", 0, 0, 0.4131], ["Mn", "3a", 0, 0, 0], ["Mn", "3b", 0, 0, 0.5], ["Cl", "18h", 0.1624, 0.8376, 0.4564], ["Cl", "18h", 0.167, 0.833, 0.0409]], "relaxed_in": "r²SCAN+U+rVV10 (U = 1.7 eV on Mn)", "starting_structure": "a calculated one from the Alexandria database"}, "values": {"magnetic_order": "antiferromagnetic", "kind_of_order_is_decided_in_this_method": true, "net_moment_μB_per_formula_unit": 0.0, "site_moments_μB": {"Mn1": [4.47, -4.47], "Mn2": [4.46, -4.46]}, "list_of_orders": [{"order": "the ground state's order (spins opposed in 2/3 of the Mn1–Mn1 pairs at 7.06 Å, 2/3 of the Mn2–Mn2 pairs at 7.06 Å and 2/3 of the Mn1–Mn2 pairs at 7.20 Å)", "energy_meV_per_magnetic_atom": -1.4}, {"order": "spins opposed in 2/3 of the Mn1–Mn1 pairs at 7.06 Å, 2/3 of the Mn2–Mn2 pairs at 7.06 Å and half of the Mn1–Mn2 pairs at 7.20 Å", "energy_meV_per_magnetic_atom": -1.3}, {"order": "spins opposed in 2/3 of the Mn1–Mn1 pairs at 7.06 Å, 2/3 of the Mn2–Mn2 pairs at 7.06 Å and 1/3 of the Mn1–Mn2 pairs at 7.20 Å", "energy_meV_per_magnetic_atom": -1.2}, {"order": "parallel spins", "energy_meV_per_magnetic_atom": 0}]}, "ground_state": {"method": "r²SCAN+U+rVV10", "program": "dft", "energy_above_hull_meV_per_atom": 5}, "notes_on_the_results": {"notes": ["By their coarse meshes of k-points, the list's energies can be several meV off.", "Spins are opposed in 2/3 of the Mn1–Mn1 pairs at 7.06 Å and in 2/3 of the Mn2–Mn2 pairs at 7.06 Å. The spins form alternating (110) layers, 3.5 Å apart. With its spins parallel, the net moment is 5.00 μB per formula unit, which counts the spin outside the spheres too. The spins lie 7.1 Å or more apart and hardly couple, so they would be paramagnetic at all but the lowest temperatures.", "This is the lowest state found from seven collinear starts. The list's distances and energies, per Mn, are from rougher runs with fewer k-points, on the structure relaxed from parallel spins. With the full k-points, and relaxed only where that promised a gain, this state lies 1.4 meV per Mn below parallel spins. Relaxing this order promised next to no gain, so its structure is the one to which the parallel start relaxed. The list leaves out further states, from −1.0 up."]}}